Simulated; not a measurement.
{"material": "amorphous In₅₂Ga₃₆Sn₁₂ oxide", "family": "amorphous oxide semiconductors", "design": {"base": "In", "second": "Sn", "second_percent": 12, "third": "Ga", "third_percent": 36, "fourth": null, "fourth_percent": 0}, "nominal_atomic_percent": {"Ga": 14.06, "In": 20.31, "O": 60.94, "Sn": 4.69}, "method": "One cell of this glass, which learned potentials quenched from the melt and DFT then relaxed. One cell's values scatter about the glass's. Springs kept the hot anions from pairing. So fast a quench leaves more disorder than a real glass has, and the composition may really crystallise or unmix. VASP then calculated the cells in r²SCAN+rVV10 at one k-point, without spin. A cell counts as relaxed if no force is over 0.15 eV/Å. A learned potential proposes how the ions follow a strain or a field, and directions in which it slides are pinned. That can leave one cell's modulus a fifth too high. The moduli are Voigt's averages, an upper bound. Neighbours are counted within 1.32 times the cation's usual distance to its three nearest anions, and their means are over the cations. The mean bond length averages each kind of bond's median. The formation energy is from the elements' crystals and molecules, whose runs had their own cutoff and k-meshes, with no correction. The electrons' responses are plain r²SCAN's. ε∞ is from our DFT code, by perturbation theory on a 3×3×3 mesh, with the cells as VASP had relaxed them. The ions' part of κ is VASP's, with Born charges from a finite field at one k-point. The spectrum is VASP's, of independent electrons on a 3×3×3 mesh, with the empty bands raised by HSE06's shift. Tauc's line is fitted where α is 30,000 to 200,000 per cm, and no gap is given where it ends well below the cells' lowest transitions. The index is at 633 nm, from our DFT code's ε∞, with that spectrum's dispersion.", "check_against_measurements": {"summary": "Against measurements on dense films and bulk glasses of oxides and oxynitrides, this method's mean error, and its root-mean-square error in a change, were: density 1% low and 5% (45 cases); Young's modulus 18% low and 21% (29 cases); index 1% high and 3% (34 cases); dielectric constant κ 3% low and 37% (76 cases); Tauc gap 13% low and 23% (31 cases, and 1 with no value). Over amorphous materials of all sorts, they were 1% high and 2% for 50 bond lengths, and 1% high and 13% for 53 coordination numbers. No formation energy or thermal conductivity was compared. Those cases had ε∞ from VASP's finite field at one k-point, so the index and κ with our DFT code's ε∞ haven't been compared with measurements.", "properties": {"density": {"bar": "met", "least_change_taken_as_resolved": "12%"}, "Young's modulus": {"bar": "missed, with an error in a change of 21% (23% among films), against a bar of 11% and 64% for predicting no change", "least_change_taken_as_resolved": "26%"}, "refractive index": {"bar": "missed, with an error in a change of 4.1% among films, against a bar of 3.5% and 19% for predicting no change", "least_change_taken_as_resolved": "7%"}, "dielectric constant κ": {"bar": "missed, with an error in a change of 37% (45% among films), against a bar of 15% and 90% for predicting no change", "least_change_taken_as_resolved": "57%"}, "mean bond length": {"bar": "missed, with an error in a change of 2.7% among films, against a bar of 2% and 22% for predicting no change", "least_change_taken_as_resolved": "4%"}, "mean coordination number": {"bar": "missed, with an error in a change of 13% (15% among films), against a bar of 10% and 69% for predicting no change", "least_change_taken_as_resolved": "17%"}}}, "atoms_in_the_cell": {"Ga": 14, "In": 20, "O": 59, "Sn": 4}, "density_g_per_cm3": 6.374, "youngs_modulus_gpa": 113.674, "mean_coordination": 5.289, "mean_bond_length_angstrom": 2.056, "formation_energy_ev_per_atom": -1.859, "static_dielectric_constant": 14.576, "refractive_index": 2.109, "bulk_modulus_gpa": 101.466, "shear_modulus_gpa": 43.279, "electronic_dielectric_constant": 4.223, "hse06_gap_between_levels_at_gamma_ev": 2.361, "failures": [], "structure_from_the_learned_potential": {"cubic_cell_side_angstrom": 10.712, "positions_angstrom": {"Ga": [[9.249, 0.974, 2.77], [6.86, 7.14, 2.7], [9.298, 0.023, 8.462], [5.989, 4.221, 5.416], [6.236, 9.321, 4.992], [2.447, 3.071, 6.563], [8.739, 6.084, 4.842], [7.828, 3.516, 7.779], [7.567, 6.79, 7.777], [9.265, 8.92, 5.866], [5.45, 2.22, 9.173], [10.333, 5.661, 10.157], [9.984, 8.376, 2.9], [5.174, 5.213, 8.235]], "In": [[8.467, 1.853, 0.011], [0.57, 10.341, 0.691], [3.485, 10.691, 10.281], [8.493, 8.584, 10.597], [7.156, 5.293, 10.61], [6.285, 9.856, 8.473], [0.921, 0.14, 5.492], [1.222, 6.779, 5.082], [7.66, 1.187, 5.536], [7.369, 3.732, 2.721], [3.781, 3.55, 0.581], [4.546, 1.51, 3.744], [6.316, 10.444, 1.209], [4.488, 7.084, 5.826], [1.0, 2.459, 9.282], [3.963, 0.134, 6.437], [0.407, 3.349, 1.909], [1.214, 8.879, 8.4], [4.286, 7.491, 10.401], [2.942, 4.344, 3.935]], "O": [[9.864, 1.002, 4.565], [10.267, 1.515, 1.24], [2.97, 8.039, 4.692], [5.843, 7.79, 4.115], [0.238, 5.241, 1.146], [4.959, 10.345, 2.789], [2.901, 8.773, 9.553], [2.457, 10.469, 1.518], [5.285, 8.976, 6.646], [8.691, 7.126, 3.295], [7.762, 0.224, 7.408], [1.278, 3.052, 3.788], [5.974, 3.642, 7.184], [7.088, 8.471, 1.446], [8.101, 5.157, 8.53], [1.834, 2.929, 0.446], [1.988, 4.81, 6.06], [7.526, 1.293, 2.061], [8.66, 2.937, 6.244], [7.763, 10.599, 10.224], [6.119, 6.168, 6.833], [1.127, 6.75, 9.805], [0.658, 8.165, 1.704], [3.754, 2.232, 5.666], [10.217, 9.481, 9.705], [5.275, 9.457, 10.329], [2.766, 0.082, 4.332], [0.816, 2.164, 6.403], [1.832, 5.921, 3.229], [3.659, 6.221, 7.854], [1.577, 0.471, 9.638], [4.827, 1.579, 0.158], [4.77, 0.72, 8.317], [3.312, 5.611, 0.335], [1.029, 7.166, 7.133], [8.003, 9.8, 4.843], [7.259, 2.394, 9.099], [4.1, 3.2, 2.619], [5.894, 6.523, 9.504], [2.619, 3.497, 8.345], [6.383, 2.672, 4.318], [2.161, 10.149, 6.982], [9.556, 9.941, 2.064], [10.697, 8.595, 4.632], [8.856, 6.577, 10.658], [8.622, 7.254, 6.261], [3.483, 7.805, 1.685], [7.344, 5.049, 4.466], [7.784, 8.394, 8.587], [5.142, 3.986, 9.692], [9.795, 1.692, 9.049], [10.262, 9.904, 7.042], [8.199, 3.749, 0.768], [0.156, 4.469, 8.834], [5.689, 0.369, 5.221], [10.305, 5.226, 5.074], [9.343, 3.108, 3.244], [6.443, 5.543, 1.886], [4.516, 5.166, 4.92]], "Sn": [[1.781, 5.543, 8.119], [1.811, 6.565, 1.295], [3.207, 9.288, 3.003], [10.354, 3.177, 5.042]]}}, "structure_relaxed_by_dft": {"cubic_cell_side_angstrom": 10.692, "positions_angstrom": {"Ga": [[9.224, 0.965, 2.774], [6.831, 7.098, 2.69], [9.26, 0.033, 8.459], [5.985, 4.207, 5.436], [6.229, 9.286, 4.983], [2.465, 3.07, 6.573], [8.718, 6.062, 4.836], [7.85, 3.477, 7.795], [7.539, 6.781, 7.787], [9.249, 8.896, 5.87], [5.424, 2.251, 9.114], [10.286, 5.657, 10.127], [9.96, 8.363, 2.898], [5.168, 5.206, 8.222]], "In": [[8.462, 1.855, 0.03], [0.575, 10.328, 0.688], [3.481, 10.688, 10.236], [8.482, 8.572, 10.589], [7.127, 5.256, 10.585], [6.265, 9.846, 8.449], [0.921, 0.13, 5.485], [1.225, 6.763, 5.062], [7.641, 1.187, 5.513], [7.346, 3.711, 2.717], [3.769, 3.553, 0.571], [4.543, 1.497, 3.723], [6.303, 10.423, 1.203], [4.476, 7.058, 5.816], [1.005, 2.463, 9.259], [3.952, 0.119, 6.413], [0.373, 3.365, 1.91], [1.202, 8.869, 8.386], [4.297, 7.491, 10.363], [2.942, 4.303, 3.929]], "O": [[9.85, 0.989, 4.565], [10.256, 1.506, 1.252], [2.966, 8.011, 4.669], [5.815, 7.751, 4.11], [0.23, 5.254, 1.141], [4.953, 10.312, 2.778], [2.901, 8.762, 9.526], [2.467, 10.447, 1.501], [5.278, 8.937, 6.647], [8.676, 7.095, 3.276], [7.724, 0.254, 7.388], [1.273, 3.032, 3.778], [5.957, 3.588, 7.212], [7.05, 8.442, 1.439], [8.109, 5.14, 8.526], [1.814, 2.951, 0.453], [1.977, 4.807, 6.072], [7.491, 1.306, 2.066], [8.647, 2.937, 6.228], [7.761, 10.584, 10.205], [6.122, 6.112, 6.794], [1.1, 6.765, 9.777], [0.691, 8.176, 1.73], [3.748, 2.232, 5.631], [10.202, 9.467, 9.698], [5.27, 9.458, 10.3], [2.751, 0.078, 4.313], [0.828, 2.155, 6.412], [1.835, 5.884, 3.208], [3.657, 6.225, 7.843], [1.568, 0.481, 9.609], [4.799, 1.607, 0.137], [4.738, 0.729, 8.284], [3.291, 5.607, 0.284], [1.02, 7.165, 7.109], [7.995, 9.777, 4.825], [7.241, 2.388, 9.127], [4.118, 3.194, 2.601], [5.919, 6.547, 9.451], [2.667, 3.495, 8.36], [6.377, 2.654, 4.325], [2.158, 10.114, 6.965], [9.5, 9.911, 2.04], [10.686, 8.589, 4.628], [8.808, 6.568, 10.65], [8.6, 7.231, 6.26], [3.503, 7.775, 1.676], [7.308, 5.048, 4.434], [7.793, 8.408, 8.56], [5.176, 4.023, 9.715], [9.767, 1.723, 9.025], [10.239, 9.904, 7.036], [8.246, 3.761, 0.783], [0.165, 4.459, 8.808], [5.669, 0.354, 5.207], [10.296, 5.212, 5.07], [9.317, 3.1, 3.261], [6.392, 5.5, 1.865], [4.485, 5.129, 4.947]], "Sn": [[1.778, 5.555, 8.111], [1.814, 6.56, 1.28], [3.2, 9.26, 2.984], [10.348, 3.169, 5.048]]}}, "run_times": ["r²SCAN response to a field in our DFT code, 4 runs (97 to 100 atoms): 27 to 31 s each on one H100."]}